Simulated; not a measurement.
{"formula": "YAlSi", "space_group": "Cmcm", "property": "electron–phonon coupling and superconductivity", "method": {"name": "Harmonic phonons and their coupling to the electrons by linear response in r²SCAN, without spin–orbit coupling, and then the isotropic Eliashberg equations, with an assumed μ* of 0.13, the conventional value (arXiv:cond-mat/9604124), which we take at the phonons' root mean square energy", "program": "dft", "known_error": "In our tests on 39 superconductors it gave 0.3 to 5.5 times the measured transition temperature, and typically 1.3 times, on 20 its λ was typically 1.5 times the value inferred from experiment, and a few metals that hardly superconduct, or don't, got transitions of up to 12 K."}, "notes": ["The mesh of phonons stands for a supercell 11 Å wide. The electrons' smearing of 0.4 eV, with which the phonons were calculated, can hide a weak charge-density wave. For the sums over the Fermi surface, the phonons and their coupling were interpolated onto a much denser mesh.", "With an eighth of the points on the mesh for the Fermi surface, λ comes out within 1%. The full mesh's density of states is within 3% of the converged one. The phonons' own mesh wasn't refined. At q = (0, 0, 0.5), q = (0, 1, 0.5) and q = (0.5, 0.5, 0) in the reciprocal axes of the cell that is given, where a distortion would double the primitive cell, the phonons are merely interpolated, so an instability there could be missed.", "A transition temperature of zero means that none was found down to 0.1 K."], "values": {"electron_phonon_coupling_lambda": 0.27, "lambda_by_the_element_that_moves": {"Y": 0.1, "Al": 0.08, "Si": 0.08}, "three_lowest_branches_share_of_lambda_percent": 21, "most_strongly_coupled_share_of_the_zone_that_gives_half_of_lambda_percent": 43, "superconducting_temperature_K": 0.0, "superconducting_temperature_at_other_mu_star_K": {"0.10": 0, "0.16": 0}, "superconducting_temperature_anisotropic_K": 0.0, "sommerfeld_coefficient_with_phonon_enhancement_mJ_per_K2_per_mol_of_formula_units": 2.5, "states_of_both_spins_at_fermi_level_per_eV_per_atom": 0.28, "plasma_energy_eV": 4.3, "root_mean_square_fermi_speed_1e6_m_per_s": 0.71, "coupling_weighted_logarithmic_mean_phonon_energy_meV": 24, "coupling_weighted_root_mean_square_phonon_energy_meV": 28, "lambda_times_mean_square_phonon_energy_meV2": 200, "phonon_energy_below_which_half_of_lambda_lies_meV": 27, "highest_phonon_energy_meV": 43}, "structure": {"cell": {"a": 3.986, "b": 10.328, "c": 5.709}, "sites": [["Y", "4c", 0, 0.3052, 0.25], ["Al", "4a", 0, 0, 0], ["Si", "4c", 0, 0.5985, 0.25]], "relaxed_in": "r²SCAN", "starting_structure": "a measured one from the Crystallography Open Database"}, "ground_state": {"method": "r²SCAN", "program": "dft", "energy_above_hull_meV_per_atom": 0, "magnetic_order": "none"}, "run_times": {"this_property": ["r²SCAN single point, 2 runs (6 atoms): 6 s (80 k-points) and 10 s (750 k-points) on 4 vCPUs (AMD EPYC).", "r²SCAN relaxation (6 atoms, 320 k-points, 2 steps): 11 s on 4 vCPUs (AMD EPYC).", "r²SCAN DFPT electron–phonon coupling with its ground state, Boltzmann resistivity and Eliashberg equations (6 atoms, 324 k-points, 12-point q-mesh, 6,144-point fine k- and q-mesh): 25 min on 16 vCPUs (AMD EPYC).", "Together these used 6.7 vCPU-hours."]}}